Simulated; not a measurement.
{"formula": "Na3Eu3AlP4", "space_group": "P6_3mc", "property": "Mössbauer parameters", "of": {"nucleus": "151Eu"}, "method": {"name": "r²SCAN", "program": "dft", "known_error": "In our tests its isomer shifts missed 26 measured ones by 1.3 mm/s on average, of a range of 14."}, "notes": ["The parameters are for atoms at rest. Velocities are for the γ ray of 21.54 keV. The coupling is eQVzz, for the ground level's tabulated quadrupole moment Q of +903 mb (Stone, IAEA, INDC(NDS)-0833, 2021).", "The isomer shift is against EuF₃, from the density at the nucleus by a straight line that is fitted to the measured shifts of 26 sites. It spreads the shifts of Eu(II) about half as widely again as they are measured. For Eu(III) it has held only in oxides and a fluoride. Beside Cl and Br, r²SCAN left that ion partly divalent, and its shift 4 mm/s too low. We haven't compared this nucleus's calculated couplings with measured ones.", "Spin–orbit coupling is left out, which can move the gradients at and beside Eu. In our tests it moved some heavy elements' by next to nothing, and Bi's in Bi₂Se₃ by over half.", "The gradients are those of the magnetic state, whose order, uneven filling of the orbitals or slight distortion can give a site a gradient or an asymmetry that the structure's symmetry forbids.", "In a metal, Eu that is really trivalent or of intermediate valence can come out too nearly divalent, with a shift that is several mm/s too low.", "The remaining notes are on the crystal's structure and ground state.", "r²SCAN can make the volume of a compound of divalent Eu 5% too small.", "r²SCAN can choose the wrong magnetic order in a metal."], "caution": "The crystal's structure or ground state is in some doubt; see the notes after the results.", "structure": {"cell": {"a": 9.301, "c": 7.18}, "sites": [["Na", "6c", 0.1337, 0.8663, 0], ["Eu", "6c", 0.4762, 0.5238, 0.3297], ["Al", "2b", "1/3", "2/3", 0.7048], ["P", "2b", "1/3", "2/3", 0.0483], ["P", "6c", 0.1917, 0.8083, 0.606]], "relaxed_in": "r²SCAN", "starting_structure": "a guess, made by putting other elements into another crystal's structure, and relaxing or resizing it with learned potentials"}, "values": {"sites": {"Eu": {"isomer_shift_mm_per_s": -10.0, "quadrupole_coupling_mm_per_s": -9.34, "Vzz_1e21_V_per_m2": -7.43, "asymmetry": 0.7, "Vzz_axis": "at 41° to its shortest bond (to P)"}}}, "ground_state": {"method": "r²SCAN", "program": "dft", "energy_above_hull_meV_per_atom": 0, "magnetic_order": "ferromagnetic"}, "notes_on_the_results": {"notes": ["No hyperfine field is given, since in our tests at Eu and Gd its contact part was 3 to 8 times the whole measured field.", "The remaining notes are on the crystal's structure and ground state.", "r²SCAN puts europium's filled 4f states too high, which often closes a gap, and then makes its magnetic order unreliable. In that functional the crystal's electrons nearly fill whole bands, so the real one may well be a semiconductor."]}, "run_times": {"this_property": ["r²SCAN single point with electric field gradients, 2 runs (22 atoms, spin-polarised): 2.2 min (189 k-points) and 5.2 min (441 k-points) on 16 vCPUs (Intel Xeon)."]}}